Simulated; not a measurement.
{"formula": "C8H6CrO4", "space_group": "P-1", "property": "band gap", "method": {"name": "HSE06, without phonons or spin–orbit coupling, but for the values that name the coupling", "program": "dft", "known_error": "In our tests on crystals of molecules or rare-gas atoms, HSE06's gap was 2 to 4.6 eV narrower than our G₀W₀'s and 3.8 narrower than one measured band gap, though 0.3 above one edge of absorption."}, "notes": ["HSE06's band edges were sought on its k-mesh, at points where the ground state's bands lie at or near their edges, and where its own levels pointed to a narrower gap. So a place that symmetry doesn't fix is usually taken from those bands, and is only rough.", "Coordinates of k are in the reciprocal axes of the conventional cell."], "values": {"band_gap_eV": 4.13, "gap_type": "indirect, but nearly direct", "valence_top_at": "Γ", "conduction_bottom_at": "zone-boundary point k = (0.5, 0, 0)", "least_direct_gap_eV": 4.14, "least_direct_gap_at": "near k = (0.1, 0.06, −0.25)", "band_gap_with_spin_orbit_eV": 4.13}, "structure": {"cell": {"a": 6.252, "b": 6.559, "c": 10.789, "alpha": 82.72, "beta": 81.37, "gamma": 71.85}, "sites": [["Cr", "2i", 0.1635, 0.0998, 0.2452], ["H", "2i", 0.0544, 0.3125, 0.4682], ["H", "2i", 0.0728, 0.469, 0.7923], ["H", "2i", 0.2576, 0.5614, 0.6644], ["H", "2i", 0.2679, 0.4574, 0.1252], ["H", "2i", 0.4507, 0.2372, 0.3749], ["H", "2i", 0.5512, 0.2757, 0.1457], ["C", "2i", 0.0492, 0.2021, 0.0903], ["C", "2i", 0.0687, 0.0207, 0.7181], ["C", "2i", 0.0884, 0.3575, 0.3688], ["C", "2i", 0.0868, 0.5699, 0.7061], ["C", "2i", 0.2759, 0.9067, 0.379], ["C", "2i", 0.3202, 0.3133, 0.3141], ["C", "2i", 0.3761, 0.3375, 0.1852], ["C", "2i", 0.3807, 0.8952, 0.1548], ["O", "2i", 0.0238, 0.7492, 1.0044], ["O", "2i", 0.2192, 0.0906, 0.6899], ["O", "2i", 0.3434, 0.7685, 0.454], ["O", "2i", 0.4791, 0.23, 0.9013]], "relaxed_in": "r²SCAN+rVV10", "starting_structure": "a measured one from the Crystallography Open Database"}, "ground_state": {"method": "r²SCAN+rVV10", "program": "dft", "energy_above_hull_meV_per_atom": 424, "band_gap_eV": 3.12, "magnetic_order": "none"}, "notes_on_the_results": {"notes": ["Spin–orbit coupling doesn't change the gap in r²SCAN on this structure, and so is taken not to change HSE06's.", "The remaining notes are on the crystal's structure and ground state.", "Its volume ends 6% smaller than in the measured structure from which it began. The calculation leaves out thermal and zero-point expansion."]}, "run_times": {"this_property": ["HSE06 single point with band energies (38 atoms, 18 k-points, bands at 7 k-points): 27 s on 16 vCPUs (AMD EPYC).", "r²SCAN single point, 2 runs (38 atoms): 6 s (24 k-points) and 15 s (108 k-points) on 16 vCPUs (AMD EPYC).", "r²SCAN single point with band energies, 2 runs (38 atoms, 24 k-points): 9 s (bands at 108 k-points) and 11 s (bands at 45 k-points) on 16 vCPUs (AMD EPYC).", "r²SCAN+SOC single point with band energies (38 atoms, 24 k-points, with a search for the band edges over many further k-points): 21 s on 16 vCPUs (AMD EPYC).", "Together these used 24 vCPU-minutes.", "Of these, the runs added for a study of the band edges with spin–orbit coupling (methods run: r²SCAN, r²SCAN+SOC) used 17 vCPU-minutes.", "A calculation may also rest on runs that weren't added for it."]}}